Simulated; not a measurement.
{"formula": "LiSrAl3N4", "space_group": "P-1", "property": "an insulator's gap by self-consistent GW, with excitons in the screening", "method": {"name": "QSGW with the vertex, starting from the crystal as relaxed in r²SCAN", "program": "VASP 6.6.1; our DFT code", "as_run": ["QSGW with the vertex, by VASP on top of our DFT code's G₀W₀, on the structure that r²SCAN relaxed in our DFT code, without spin–orbit coupling or phonons. Starting from HSE06, the levels and orbitals are iterated in both G and the screening, first plainly and then with the attraction between electrons and holes in the screening."], "by_quantity": ["band gap, least direct gap: QSGW with the vertex"], "in_general": "Quasiparticle self-consistent GW, with a vertex that adds the attraction between electrons and holes to its screening, and so removes most of plain QSGW's excess. A like method missed measured gaps by 0.3 eV on average over 101 crystals (Großmann and colleagues, 2025). Spin–orbit coupling and phonons, which both narrow gaps, are left out. Our DFT code calculates the first step and VASP the further cycles. Our own scripts extrapolate the first step in plane waves and k-points, add the cycles' change, corrected for their coarse mesh, and interpolate onto denser bands.", "caveats": ["The vertex's step is from 4 k-points, with 76 filled bands and 32 empty ones. The numerical error is about ±0.33 eV, its largest part from the vertex's bands and cycles."]}, "notes": ["QSGW with the vertex, by VASP on top of our DFT code's G₀W₀, on the structure that r²SCAN relaxed in our DFT code, without spin–orbit coupling or phonons. Starting from HSE06, the levels and orbitals are iterated in both G and the screening, first plainly and then with the attraction between electrons and holes in the screening.", "The attraction between electrons and holes makes the electrons screen more strongly, and that is what narrows the gap."], "values": {"band_gap_by_QSGW_with_the_vertex_in_eV": 5.51, "least_direct_gap_by_QSGW_with_the_vertex_in_eV": 5.83}, "structure": {"cell": {"a": 5.838, "b": 7.473, "c": 9.917, "alpha": 83.63, "beta": 76.83, "gamma": 79.59}, "sites": [["Li", "2i", 0.0313, 0.1738, 0.3881], ["Li", "2i", 0.2897, 0.3203, 0.8552], ["Sr", "2i", 0.4762, 0.1159, 0.1283], ["Sr", "2i", 0.4957, 0.366, 0.3727], ["Al", "2i", 0.031, 0.939, 0.1244], ["Al", "2i", 0.0524, 0.4543, 0.6232], ["Al", "2i", 0.0635, 0.7035, 0.8669], ["Al", "2i", 0.3216, 0.057, 0.6003], ["Al", "2i", 0.325, 0.5597, 0.1019], ["Al", "2i", 0.3318, 0.7915, 0.3525], ["N", "2i", 0.1144, 0.4171, 0.2202], ["N", "2i", 0.1263, 0.145, 0.9957], ["N", "2i", 0.1507, 0.6324, 0.4716], ["N", "2i", 0.1589, 0.9093, 0.7387], ["N", "2i", 0.3018, 0.7908, 0.1674], ["N", "2i", 0.331, 0.2952, 0.6438], ["N", "2i", 0.3373, 0.0228, 0.4117], ["N", "2i", 0.3488, 0.5686, 0.9075]], "relaxed_in": "r²SCAN", "starting_structure": "a calculated one from the Materials Project"}, "notes_on_the_results": {"notes": ["Band gap by QSGW with the vertex: 5.51 eV, indirect, from a point near k = (0.13, 0.33, 0.5) to the zone-boundary point k = (0.5, 0.5, 0.5). The least direct gap is 5.83 eV, at a point near k = (0.24, 0.41, 0.56). Here k is in the reciprocal axes of the conventional cell.", "Between the two edge states HSE06 gives a gap of 4.10 eV, one step of GW from it gives 5.08, QSGW gives 5.74 and QSGW with the vertex gives 5.51."], "on_the_method": {"uncertainty_of_the_calculation": {"band gap": "0.33 eV"}}}, "run_times": {"this_calculation": ["Our DFT code, G₀W₀@HSE06 quasiparticle energies with their ground state (36 atoms, 8 k-points, 1,022 bands, 100 eV screening cutoff): 66 s on 16 vCPUs (Intel Xeon).", "Our DFT code, G₀W₀@HSE06 quasiparticle energies with their ground state (36 atoms, 16 k-points, 1,022 bands, 100 eV screening cutoff): 73 s on 60 vCPUs (AMD EPYC).", "Our DFT code, G₀W₀@r²SCAN quasiparticle energies with their ground state, 2 runs (36 atoms, 2 k-points): 34 s (1,022 bands, 100 eV screening cutoff) and 67 s (1,142 bands, 105 eV screening cutoff) on 4 vCPUs (Intel Xeon).", "Our DFT code, G₀W₀@r²SCAN quasiparticle energies with their ground state (36 atoms, 2 k-points, 2,121 bands, 165 eV screening cutoff): 50 s on 16 vCPUs (Intel Xeon).", "Our DFT code, G₀W₀@r²SCAN quasiparticle energies with their ground state (36 atoms, 2 k-points, 4,066 bands, 260 eV screening cutoff): 2.0 min on 60 vCPUs (AMD EPYC).", "Our DFT code, r²SCAN single point with band energies (36 atoms, 30 k-points, bands at 8 k-points): 30 s on 16 vCPUs (Intel Xeon)."]}}